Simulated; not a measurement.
{"kind": "a ferroelectric domain wall's energy and its barrier to moving", "material": "ZrO₂", "phase": "the polar orthorhombic phase (Pca2₁), with its long axis a, its polar and spacer layers of oxygen stacked along b, and its polar axis c. Its non-polar parent is taken as the cubic fluorite", "condition": "a bulk crystal strained across its polar axis, by −3% along a and 0% along b, with c relaxed, as in a film", "wall": "180° wall on (100), with the tetragonal pattern kept and the polar layers in register", "domains": "B is A under the operation (−a,b,−c) about a cation's site of the cubic fluorite. The tetragonal pattern is the oxygen columns' alternating shift along a.", "route": "As the wall moves, each oxygen stays within its own tetrahedron of cations.", "method": "Plane-wave PAW DFT at 0 K, with no applied field and no zero-point energy, in our DFT code, whose builds are named with the runs below. The main method is r²SCAN+rVV10, on whose forces the structures were relaxed. The periodic cell has 120 sites and two walls, and is 51 Å long. Its first two vectors are the single domain's, and its third was free, under that domain's own stress, so that the energies are enthalpies. The two domains were joined at a plane and relaxed, from 1 start. The learned potential PET-MAD then relaxed 15 shaken or shifted copies of one wall, and DFT tried 1 of the other forms that it found. The step is a climbing elastic band of 11 images, on which one wall moves by 2.56 Å to its next like place, everywhere at once. PET-MAD relaxed 6 starting paths, and DFT 2 of them, with steps that the potential proposed. For those starts and steps, a rough term for long-range electric fields was added to the potential. All that was done again in r²SCAN and PBEsol, each from its own relaxed crystal. The values in LDA and HSE06 are single points on the main method's structures, stretched to each one's own lattice, which tend to agree better than separate relaxations would. VASP 6.6.1 repeated the main method's points, with its own PAW potentials at 600 eV. Our DFT code's energies are on a 4×4×1 k-mesh through Γ, where the relaxations had it shifted, at a cutoff of 540 eV (510 in HSE06). Its search for lower electronic states was on for each of those points, which were closed shells, without spin. A real wall moves far more easily, by small nuclei and with the help of heat.", "numerical_checks": "In a few early wurtzites and PbTiO₃, VASP's wall energies and barriers on the same structures lay within 3% of these. In 19 walls a search three times as wide changed no energy by over 0.1%, and lowered no barrier by over 3.4 mJ/m² (7%). In short cells of 17 wurtzites and PbTiO₃ the RPA's wall energies lay 3 to 14% over r²SCAN's, and its barriers within 9%. In AgI, CuI and CuBr its energies were 25 to 290% higher, and its barriers up to 41%. In nine fluorites its energies lay within 3%, but for the Pbca wall's, which were about 10 mJ/m² (35 to 71%) lower, and its barriers were up to 54% higher. In longer cells GaN's values moved by under 1%, and the energy and barrier of PbTiO₃'s 90° wall by 1.5 and 11%.", "series": ["The 180° wall on (100), with the tetragonal pattern kept and the polar layers in register, moving so that each oxygen stays within its own tetrahedron of cations, in bulk ZrO₂ that is strained across its polar axis, changing the strain along a"], "lab_check": "No measured wall energy, barrier or binding energy was found for HfO₂ or ZrO₂, so these values are unchecked. Of the first twelve 180° walls calculated in Hf₀.₅Zr₀.₅O₂, the main method's lowest is the one that is locally Pbca, which is the one that has been imaged (PMC8814215). That is a weak test, since earlier calculations agree. A preprint's line scans find more La at two of HfO₂'s walls than in the domains (arXiv:2603.15041), and our mark, set beforehand, was that La paired with a vacancy binds by over 0.05 eV at more than half of the walls. It does so at four of the six that were calculated, one of them by only 0.07 eV, and the other two give no binding, since the vacancy hops. That too is weak, as it tests only a sign, and our rule for telling a hop was settled after those runs.", "wall_energy_mJ_per_m2": {"r²SCAN+rVV10": 197.0, "r²SCAN": 180.3, "PBEsol": 170.0, "LDA": 172.6, "HSE06": 160.6, "r²SCAN+rVV10 in VASP": 197.6}, "barrier_to_one_step_mJ_per_m2": {"r²SCAN+rVV10": 39.5, "r²SCAN": 45.6, "PBEsol": 48.5, "LDA": 38.4, "HSE06": 48.2, "r²SCAN+rVV10 in VASP": 39.8}, "agreement": "The methods agree on the sign of the wall's energy, and span 18% of the largest value. The methods agree on the sign of the barrier, and span 21% of the largest value.", "frame": "The wall lies in the xy plane, with the domain A above it and B below, and a step moves it upwards, so that B grows. From the non-polar parent, A's cations are shifted against its anions towards +x, and B's towards −x, and at a 90° wall both towards +z as well. A row is a line of atoms along x.", "in_r²SCAN+rVV10": {"single_domain": {"lattice_Å": {"a": 5.113, "b": 5.06, "c": 5.132}, "tensile_stress_GPa": {"a": -11.3, "b": -3.8, "c": 0.0}, "change_of_polarisation_as_the_wall_passes_by_Berry_phases_µC_per_cm2": 115.8}, "expansion_across_the_wall_pm": 0, "offset_of_A's_cation_lattice_from_B's_along_x_and_y_pm": [25, 27], "rows_across_the_wall": {"columns": "element, height above the wall (Å), shift along x (Å) from the middle of its four cations in the cubic parent", "rows": ["O -7.6 0.559", "O -7.6 0.018", "O -5.1 0.537", "O -5.1 0.023", "O -2.5 0.452", "O -2.5 0.019", "O 0.0 -0.002", "O 0.0 0.000", "O 2.6 -0.453", "O 2.6 -0.019", "O 5.1 -0.538", "O 5.1 -0.023", "O 7.7 -0.560", "O 7.7 -0.018"]}, "bonds_and_charges": {"about": "An ion's neighbours are the counter-ions within 1.27 times the mean of its three shortest bonds.", "in_a_domain": {"O": {"least_and_most_Bader_charge": [-1.35, -1.34]}, "Zr": {"ions_by_number_of_neighbours": {"7": 4}, "shortest_mean_longest_bond_Å": [2.032, 2.146, 2.237], "least_and_most_Bader_charge": [2.69, 2.69]}}, "within_2.9_Å_of_the_wall": {"O": {"least_and_most_Bader_charge": [-1.36, -1.33]}, "Zr": {"ions_by_number_of_neighbours": {"7": 4}, "shortest_mean_longest_bond_Å": [2.035, 2.144, 2.266], "least_and_most_Bader_charge": [2.69, 2.69]}}, "the_same_at_the_top_of_the_step": {"Zr": {"ions_by_number_of_neighbours": {"6": 1, "7": 4, "8": 1}, "shortest_mean_longest_bond_Å": [2.025, 2.151, 2.297], "least_and_most_Bader_charge": [2.68, 2.71]}, "O": {"least_and_most_Bader_charge": [-1.35, -1.33]}}}, "step": {"wall's_area_in_the_cell_Å2": 26.0, "images'_energies_meV": [0, 4, 15, 29, 45, 58, 64, 61, 48, 30, 14, 4, 0], "share_of_the_step's_dipole_by_formal_charges": [0.0, 0.05, 0.1, 0.16, 0.25, 0.34, 0.48, 0.6, 0.72, 0.83, 0.92, 0.97, 1.0], "furthest_move": "O, by 0.68 Å", "order": "The cell's 2 moving rows go partly out of step.", "field_that_would_tilt_every_image_below_the_start_to_first_order_MV_per_cm": 3.7}}, "in_r²SCAN": {"lattice_Å": {"a": 5.127, "b": 5.072, "c": 5.144}, "tensile_stress_GPa": {"a": -11.0, "b": -3.6, "c": 0.0}, "change_of_polarisation_as_the_wall_passes_by_Berry_phases_µC_per_cm2": 112.8}, "in_PBEsol": {"lattice_Å": {"a": 5.099, "b": 5.05, "c": 5.122}, "tensile_stress_GPa": {"a": -10.9, "b": -3.7, "c": 0.0}, "change_of_polarisation_as_the_wall_passes_by_Berry_phases_µC_per_cm2": 116.7}, "band_edges": {"about": "On the k-mesh, with the potentials lined up in the middles of the domains.", "r²SCAN+rVV10": {"gap_of_a_single_domain_eV": 4.42, "gap_of_the_cell_with_walls_eV": 4.216, "shifts_of_its_valence_and_conduction_edges_eV": [0.05, -0.16]}, "HSE06": {"gap_of_a_single_domain_eV": 5.556, "gap_of_the_cell_with_walls_eV": 5.366, "shifts_of_its_valence_and_conduction_edges_eV": [0.05, -0.14]}}, "structure_in_r²SCAN+rVV10": {"about": "The atoms within 5.5 Å of the plane where the domains were joined, in Å.", "cell": [[5.132, 0.0, 0.0], [0.0, 5.06, 0.0], [0.001, 0.001, 51.133]], "atoms": ["O 1.171 3.853 -5.191", "O 3.741 3.849 -5.017", "O 1.681 1.472 -4.546", "Zr -0.131 2.468 -3.972", "Zr 2.424 -0.214 -3.682", "O 1.161 3.481 -2.645", "O 3.734 3.469 -2.441", "O 1.566 0.846 -2.056", "O 4.195 0.821 -3.087", "Zr -0.116 -0.212 -1.401", "Zr 2.406 2.468 -1.134", "O 1.279 3.883 -0.099", "O 3.849 3.705 0.100", "O 1.299 1.402 0.434", "O 3.825 1.125 -0.434", "Zr 0.113 2.741 1.403", "Zr 2.722 0.061 1.134", "O 1.394 4.120 2.442", "O 3.967 4.109 2.646", "O 0.933 1.709 3.088", "O 3.562 1.684 2.056", "Zr 0.128 0.061 3.973", "Zr 2.705 2.743 3.684", "O 1.388 3.741 5.018", "O 3.958 3.736 5.191", "O 3.448 1.057 4.546"]}, "run_times": ["r²SCAN+rVV10 relaxation of the unit cell in our DFT code, with starts or steps proposed by the learned potential PET-MAD, and its Berry phases, 2 runs (12 atoms): 42 to 50 s each on 8 vCPUs (AMD EPYC).", "r²SCAN+rVV10 relaxations and elastic bands of a clean wall in our DFT code, with starts or steps proposed by the learned potential PET-MAD and a rough term for long-range fields (120 atoms): 3,290 s on 16 vCPUs (AMD EPYC).", "r²SCAN+rVV10 elastic band in our DFT code, repeated with more images, with starts or steps proposed by the learned potential PET-MAD (120 atoms): 2,437 s on 16 vCPUs (Intel Xeon).", "r²SCAN+rVV10 single points in our DFT code, with a search for lower electronic states (120 atoms): 813 s on 16 vCPUs (Intel Xeon).", "LDA relaxation of the unit cell in our DFT code, with starts or steps proposed by the learned potential PET-MAD, and its Berry phases, 2 runs (12 atoms): 42 to 82 s each on 8 vCPUs (AMD EPYC, Intel Xeon).", "LDA single points in our DFT code, with a search for lower electronic states (120 atoms): 115 s on 16 vCPUs (AMD EPYC).", "HSE06 relaxation of the unit cell in our DFT code, with starts or steps proposed by the learned potential PET-MAD, 2 runs (12 atoms): 51 to 132 s each on 8 vCPUs (AMD EPYC, Intel Xeon).", "HSE06 single points in our DFT code, with a search for lower electronic states (120 atoms): 86 s on one H100.", "r²SCAN relaxation of the unit cell in our DFT code, with starts or steps proposed by the learned potential PET-MAD, and its Berry phases, 2 runs (12 atoms): 49 s each on 8 vCPUs (AMD EPYC).", "r²SCAN relaxations and elastic bands of a clean wall in our DFT code, with starts or steps proposed by the learned potential PET-MAD and a rough term for long-range fields (120 atoms): 1,736 s on 16 vCPUs (Intel Xeon).", "r²SCAN single points in our DFT code, with a search for lower electronic states (120 atoms): 1,317 s on 16 vCPUs (Intel Xeon).", "PBEsol relaxation of the unit cell in our DFT code, with starts or steps proposed by the learned potential PET-MAD, and its Berry phases, 2 runs (12 atoms): 49 to 51 s each on 8 vCPUs (AMD EPYC).", "PBEsol relaxations and elastic bands of a clean wall in our DFT code, with starts or steps proposed by the learned potential PET-MAD and a rough term for long-range fields (120 atoms): 1,906 s on 16 vCPUs (AMD EPYC).", "PBEsol single points in our DFT code, with a search for lower electronic states (120 atoms): 216 s on 16 vCPUs (Intel Xeon)."]}